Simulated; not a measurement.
{"formula": "WO3", "space_group": "Pm-3m", "property": "electric field gradients and quadrupole couplings", "method": {"name": "r²SCAN", "program": "dft", "known_error": "In our tests on 74 crystals, 83 quadrupole couplings of various elements lay typically 10% from the measured ones, and within 25% four times in five, though small ones can be far off."}, "notes": ["The gradients are for atoms at rest. Vzz is the tensor's principal value of largest size. A coupling is the size of eQVzz/h, for the isotope's tabulated quadrupole moment Q (Stone, IAEA, INDC(NDS)-0833, 2021).", "Spin–orbit coupling is left out, which can move the gradients at and beside W. In our tests it moved some heavy elements' by next to nothing, and Bi's in Bi₂Se₃ by over half.", "The remaining notes are on the crystal's structure and ground state.", "With spin–orbit coupling a gap in r²SCAN is usually too narrow, so it needn't be nearer the real one than the gap without."], "caution": "The crystal's structure or ground state is in some doubt; see the notes after the results.", "structure": {"cell": {"a": 3.796}, "sites": [["W", "1a", 0, 0, 0], ["O", "3d", 0.5, 0, 0]], "relaxed_in": "r²SCAN", "starting_structure": "a calculated one from the Materials Project"}, "values": {"sites": {"W": {"Vzz_1e21_V_per_m2": 0.0}, "O": {"Vzz_1e21_V_per_m2": 3.33, "asymmetry": 0.0, "Vzz_axis": "along ⟨100⟩ (towards a neighbouring W)", "isotope": "17O", "quadrupole_coupling_size_MHz": 2.06, "highest_NQR_line_MHz": 0.618}}}, "ground_state": {"method": "r²SCAN", "program": "dft", "energy_above_hull_meV_per_atom": 45, "magnetic_order": "none"}, "notes_on_the_results": {"notes": ["Among the atoms of O, Vzz lies along 3 different directions.", "By Löwdin's projections, O's p orbital along the axis of Vzz holds 1.58 electrons, and the two across it 1.65 each on average. These counts move charge from anions to cations, so they compare only between sites with like neighbours, and to about 0.03 electron. In our tests an imbalance of under 0.2 electron followed the gradient poorly.", "The remaining notes are on the crystal's structure and ground state.", "The crystal lies 45 meV per atom above another structure of this formula, a measured one (COD 2106293) in space group P-1.", "At its size, the gap in r²SCAN is typically 20 to 40% too narrow, by our tests, and can be under half the real one."]}, "run_times": {"this_property": ["r²SCAN single point with electric field gradients (4 atoms, 686 k-points): 3 s on 4 vCPUs (AMD EPYC).", "r²SCAN single point (4 atoms, 686 k-points): 1 s on 4 vCPUs (AMD EPYC).", "Together these used 16 vCPU-seconds."]}}